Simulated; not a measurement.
{"formula": "MgAg2Au2", "space_group": "C2/m", "property": "Bader charges", "method": {"name": "r²SCAN, with Bader's analysis of the density", "program": "our DFT code", "known_error": "In our tests on over 100 crystals, our DFT code's and VASP's mean charges of an element differed by 0.01 e in the median, and by about 0.3 e at most, in perchlorates, where our DFT code's match a calculation with all the electrons."}, "notes": ["A Bader charge is not an oxidation state: in a salt it's usually smaller, and in an alloy it also counts how the atoms share the space.", "Our own script averages the atoms' charges, and gives any maximum of the density on a bond between two like atoms of a non-metal or metalloid to those atoms.", "Electrons between the atoms, as in an electride, count as an atom's unless the density has a maximum there.", "The values leave out spin–orbit coupling."], "values": {"mean_charges_e": {"Mg": 1.62, "Ag": -0.12, "Au": -0.7}, "mean_basin_volumes_Å3": {"Mg": 5.8, "Ag": 18.2, "Au": 22.3}}, "structure": {"cell": {"a": 9.067, "b": 4.103, "c": 6.443, "beta": 133.6}, "sites": [["Mg", "2a", 0, 0, 0], ["Ag", "4i", 0.1978, 0, 0.5966], ["Au", "4i", 0.4013, 0, 0.1953]], "relaxed_in": "r²SCAN", "starting_structure": "a calculated one from the Alexandria database"}, "ground_state": {"method": "r²SCAN", "program": "our DFT code", "energy_above_hull_meV_per_atom": 24, "magnetic_order": "none"}, "run_times": {"this_property": ["Our DFT code, r²SCAN single point with Bader charges (5 atoms, 1,080 k-points): 39 s on 4 vCPUs (AMD EPYC)."]}}